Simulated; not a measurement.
{"formula": "AgZn2InS4", "space_group": "I-42m", "property": "point defect", "of": {"defect": "Zn on Ag's site"}, "method": {"name": "HSE06 supercell at one k-point, with the atoms held where r²SCAN left them after a search in PBEsol, and corrected for its size", "program": "VASP 6.6.1, with our DFT code for the band gap and the permittivities, and pydefect 0.10.1 for the correction"}, "notes": ["Charges from +1 to −1 were calculated, in a supercell of 48 atoms whose images lie 10.5 Å apart. There, at one mean-value k-point, away from Γ, VASP relaxed eight defect structures with PBEsol, and then, with r²SCAN, the best at each charge that the defect held. A relaxation stops, often at its first step in the second functional, once it is predicted to gain under 4 meV more in the first or 8 meV in the second, and that gain is counted. One that runs out of steps may have up to 50 meV left. The size correction (after Kumagai and Oba) uses a static permittivity of 9.1 to 9.3 by axis.", "Only the nearest neighbours are listed, so longer bonds may be left out.", "A shallow level's depth isn't the hybrid's own, since the model takes its mass and permittivity from the study in r²SCAN.", "The remaining notes are on the crystal's structure and ground state.", "r²SCAN puts Cu's and Ag's filled d levels too high, so such a compound's gap is typically 0.6 to 1.1 eV too narrow, and can close."], "caution": "Some of these results are doubtful; see the notes after them.", "structure": {"cell": {"a": 5.588, "c": 11.236}, "sites": [["Ag", "2a", 0, 0, 0], ["Zn", "4d", 0, 0.5, 0.25], ["In", "2b", 0, 0, 0.5], ["S", "8i", 0.2455, 0.2455, 0.3637]], "relaxed_in": "r²SCAN", "starting_structure": "a calculated one, made by putting other elements into a structure from the Materials Project or the Crystallography Open Database and relaxing it with the learned potential PET-OMat"}, "values": {"host_band_gap_eV": 2.18, "stable_charges": [1, 0], "transition_levels": [{"charges": "+1/0", "above_valence_band_eV": 2.15, "below_conduction_band_eV": 0.03, "kind": "shallow donor"}]}, "ground_state": {"method": "r²SCAN", "program": "our DFT code", "energy_above_hull_meV_per_atom": 18, "magnetic_order": "none"}, "notes_on_the_results": {"notes": ["VASP then ran HSE06 on two of the defect's structures and on the perfect cell, with the atoms held. Those are the states that were stable in r²SCAN or might become so, and the hybrid hasn't tested any other charge. The valence-band top is the perfect cell's highest level, moved by r²SCAN's step from its k-point to the true top, and the gap of 2.2 eV is HSE06's by our DFT code.", "As the Fermi level rises through the gap, the defect's charge goes from +1 to 0. (+1/0) is shallow: no deeper state of its electron was found, and a hydrogen-like model with a calculated band mass of 0.18 free-electron masses binds it by roughly 0.03 eV. No negative state was found to be stable in the gap.", "Counting from the valence-band top, the study from r²SCAN's energies, in the same gap, has (+1/0) shallow, about 0.03 eV from the conduction-band bottom by a hydrogen-like model.", "At a charge of +1, it has 4 S at 2.37 Å, where Ag had 4 S at 2.53 Å.", "In HSE06 some of the charge is in a band at a charge of 0, so that state is left out.", "At a charge of −1 the extra electrons spread widely from each of the search's usual starting structures that settled in PBEsol, whose conduction band lies too low. So two distorted starting structures were relaxed again at a k-point where that band lies 0.38 eV higher. The lowest structure that kept those electrons localised was relaxed in r²SCAN at the usual k-point, and kept them there too.", "These further numbers aren't settled. A state at a charge of 0 isn't counted, since some of the charge is in a band. If it is counted, then by HSE06's own states, at +1 and 0, (+1/0) lies 0.76 eV inside the conduction band. The energy of so spread an electron depends on the cell. At its one k-point, the perfect crystal's lowest empty level lies 1.14 eV above the conduction-band bottom, and the electron gains up to 0.12 eV by exchange with itself."], "on_the_method": {"known_error": "This sort of defect wasn't checked systematically, but donors' levels deeper than 0.1 eV were 0.3 eV from measured ones on average, and anion vacancies' 0.5 eV."}}, "run_times": {"this_property": ["Our DFT code, r²SCAN single point (8 atoms, 75 k-points): 9 s on 4 vCPUs (AMD EPYC).", "Our DFT code, HSE06 single point (8 atoms, 75 k-points): 25 s on 16 vCPUs (AMD EPYC).", "Our DFT code, r²SCAN single point with band energies (8 atoms, 147 k-points, bands at 4 k-points): 10 s on 4 vCPUs (AMD EPYC).", "Our DFT code, r²SCAN DFPT Γ-point phonons, permittivity and Born charges with their ground state (8 atoms, 5×5×5 k-mesh, 7×7×7 k-mesh for the density and further k-points of its own for the field's response): 28 s on 16 vCPUs (AMD EPYC).", "pydefect, finite-size charge corrections, 12 runs: 2 to 3 s each on 4 vCPUs, summing to 33 s.", "Its runs, timed or not, include those on the perfect crystal, and the semilocal search for the defect's structures."]}}